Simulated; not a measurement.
{"step": "CH3CH2CH2CH2* → CH3CH2CH2CH* + H*", "face": "C49-TiSi₂(021)", "about": "Part of a network of reactions for the thermal atomic layer deposition of TiSi2 on itself. The slab was cut from the crystal at rev-vdW-DF2's lattice (a = 3.537, b = 13.585, c = 3.572 Å), and is 8.6 Å thick, with its lowest 56% of atoms held and Si outermost. In rev-vdW-DF2 it had the lowest surface energy, by only 0.1%, of 34 endings of 9 low-index faces that aren't polar, each in its smallest cell, at chemical potentials midway between those of the film's equilibria with its two neighbouring solids. In rev-vdW-DF2's tests of this slab with Cl, CO and an adatom, a finer k-mesh than the energies' moved an energy of adsorption by up to 0.010 eV (0.7%), a wider cell (where the site was the same) by 0.01 eV (0.8%), and more held layers by 0.04 eV (3.3%), where the percentages are of those energies' mean size. By rev-vdW-DF2's static energies this ending would take up more Si even at the film's Si-poor limit, so a lone fragment here binds to a face that would probably be partly covered. The solid TiSi2 of a cycle's reactions is the usual form, against which this one's static energy is -0.015 eV an atom in rev-vdW-DF2. The film is taken to be this form of the crystal, though it may grow in another, or be amorphous.", "method": "Plane-wave PAW DFT in our DFT code. rev-vdW-DF2 made the structures and vibrations, from starts that learned potentials proposed, and r²SCAN+rVV10, optB88-vdW and RPBE are single points on those structures. optB88-vdW is close kin to rev-vdW-DF2, so their agreement shows little, and RPBE has no dispersion, so it binds large fragments too weakly. A star marks what is adsorbed. Each fragment is alone in its cell on a clean face, where a film that grows is crowded and rough. Energies are electronic, with no zero-point energy unless they say so. The slab is Ti30Si60, with its lowest 50 atoms held, in a cell of 1.36 nm² by 27.5 Å, with a dipole correction. Its k-mesh is 2×2 shifted for structures and 3×3 for energies, which are extrapolated from a Gaussian smearing of 0.2 eV. Each energy had a search for lower electronic states. rev-vdW-DF2's also tested for a magnet, and the other methods have spin only where it found one. Wavenumbers are with the slab held still, so by the reduced mass the stretch of a bond to one of its atoms is too low, by up to about half where that atom is much the lighter. Reactants and products are each at their lowest found, and apart, from runs that aren't among those timed here. Atoms count as bonded within 1.22 times the sum of their covalent radii plus 0.1 Å, and hollows of different stacking aren't told apart.", "search": "The learned potential PET-MAD began 18 scans and 40 guesses with the bonds half made, and refined the lowest, which it also tried at 24 other places. Another learned potential climbed from 32 copies of the lowest tops. DFT tried 4 of the lowest paths, and a lower one may exist. Moves between sites and conformers are taken to be faster than the step. One calculator jumped between all these structures, which is the likely cause of any warning on its trajectory's energy.", "known_errors": ["Against 15 barriers of small molecules on Ru, Rh, Ir and NiAl, derived from measurements (three are those of functionals that match molecular beams, one of them RPBE), the mean absolute error was 0.41 eV (46% of the mean size) in rev-vdW-DF2, 0.50 (55%) in r²SCAN+rVV10, 0.35 (39%) in optB88-vdW and 0.16 (18%) in RPBE. On average rev-vdW-DF2 put the 7 from the gas 0.56 eV (77%) too low, the 5 splittings on the surface 0.29 eV (31%) too low and the 3 recombinations 0.28 eV (22%) too high. In rev-vdW-DF2, 29 differences between them of over 0.2 eV (0.87 on average) were 58% off, and 86% had the right sign. So rev-vdW-DF2 missed our pass mark (0.2 eV and 25%, with differences under 50% off and 85% right in sign). RPBE met it. Trends between faces are barely tested. No measured case had a halogen, a precursor or a large ligand, or was on Mo or a silicide.", "A random 162 steps were searched again on PET-MAD alone, about three times as hard and from another seed. In rev-vdW-DF2 its top was over 0.1 eV lower (about 14% of a typical barrier) in 24, and that much higher in 11. Only 10 of the lower ones were converged saddles that lead to the products, and those were at most 0.5 eV lower.", "As a test of the program alone, VASP made r²SCAN+rVV10 single points on the same structures for 1099 steps of smaller fragments without spin. Its barriers differed from our DFT code's by a mean 0.004 eV (0.6% of their mean size), and by at most 0.03."], "outcome": "The top is a saddle that was converged on DFT's forces, with a negative curvature along its mode. DFT relaxations from its two sides gave the structures before and after it. Those could stop at 0.05 eV/Å, so either may be a shelf and no true minimum.", "top_above_the_reactants_eV": {"rev-vdW-DF2": 0.94, "r²SCAN+rVV10": 1.03, "optB88-vdW": 0.97, "RPBE": 0.92, "range": "0.11 eV, 11% of their mean size (0.09 eV without RPBE)"}, "reaction_energy_eV": {"rev-vdW-DF2": 0.47, "r²SCAN+rVV10": 0.48, "optB88-vdW": 0.46, "RPBE": 0.49, "range": "0.03 eV, 6% of their mean size (0.02 eV without RPBE)", "signs": "agree"}, "rates": {"about": "By transition-state theory, at kT/h over the highest in free energy of the top and the two sides, with no tunnelling, diffusion or count of equivalent paths. Where two fragments meet, a constant is per site, and is to be multiplied by both coverages. The adsorbate's atoms vibrate harmonically on a rigid slab, with imaginary modes and those under 50 cm⁻¹ raised to that, which understates the entropy of what is loosely bound.", "°C": [200, 300, 400], "forward": {"rev-vdW-DF2_zero_point_change_to_the_top_eV": -0.17, "rev-vdW-DF2_prefactor_over_the_top_at_300_°C_per_s": "9.7e+12", "log10_rate_constant_per_s": {"rev-vdW-DF2": [4.7, 6.2, 7.3], "r²SCAN+rVV10": [3.7, 5.4, 6.6], "optB88-vdW": [4.4, 6.0, 7.1], "RPBE": [4.9, 6.3, 7.4], "range": [1.2, 0.9, 0.8], "range_without_RPBE": [1.0, 0.8, 0.7]}}, "backward": {"rev-vdW-DF2_zero_point_change_to_the_top_eV": -0.03, "rev-vdW-DF2_prefactor_over_the_top_at_300_°C_per_s": "8.8e+12", "log10_rate_constant_per_s": {"rev-vdW-DF2": [8.2, 9.1, 9.7], "r²SCAN+rVV10": [7.4, 8.4, 9.1], "optB88-vdW": [7.9, 8.8, 9.5], "RPBE": [8.6, 9.4, 9.9], "range": [1.2, 1.0, 0.8], "range_without_RPBE": [0.8, 0.7, 0.6]}}}, "in_rev-vdW-DF2": {"apart": {"CH3CH2CH2CH2*": "C to 1 Si; H to 1 Ti", "CH3CH2CH2CH*": "C to 1 Si and 1 Ti", "H*": "H to 1 Si"}, "along_the_path": {"before": {"eV_against_the_top_on_the_structures_mesh": -0.93, "parting_C1–H2_Å": 1.13, "bonded": "C to 1 Si; H to 1 Ti"}, "top": {"eV_against_the_top_on_the_structures_mesh": 0.0, "parting_C1–H2_Å": 1.85, "bonded": "C to 1 Si and 1 Ti; H to 1 Si and 1 Ti"}, "after": {"eV_against_the_top_on_the_structures_mesh": -0.14, "parting_C1–H2_Å": 2.6, "bonded": "C to 1 Si and 1 Ti; H to 1 Si and 1 Ti"}}, "at_the_top": {"bonds_to_the_slab_Å": {"C1–Si(s)": [1.86], "C1–Ti(s)": [2.36], "H2–Si(s)": [1.72], "H2–Ti(s)": [1.86]}, "own_bonds_Å": {"C1–C4": 1.52, "C4–C7": 1.53, "C7–C10": 1.53}, "bader_charge_e": -1.32, "bader_charges_e": {"C1": -0.98, "C4": 0.06, "C7": 0.06, "C10": 0.03}, "work_function_eV": {"clean": 4.95, "with_it": 4.69}, "d_band_centre_of_the_bonded_atoms_when_clean_eV": 1.01, "largest_move_of_a_slab_atom_Å": 0.15, "wavenumbers_cm-1": "232i 38 55 90 155 171 229 249 357 483 532 614 728 850 870 960 1003 1022 1049 1070 1182 1229 1263 1282 1315 1327 1362 1416 1434 1447 1454 2885 2908 2918 2933 2936 2954 2997 3009", "structure_Å": "C1 0.00 0.00 0.94; H2 0.49 1.75 0.57; H3 -0.85 0.58 1.35; C4 0.88 -0.54 2.07; H5 1.32 0.31 2.63; H6 1.73 -1.10 1.65; C7 0.12 -1.44 3.04; H8 -0.74 -0.89 3.47; H9 -0.32 -2.28 2.47; C10 1.01 -1.98 4.15; H11 1.85 -2.57 3.73; H12 0.46 -2.64 4.83; H13 1.45 -1.17 4.75; Ti(s) 1.04 0.88 -0.98; Si(s) -0.71 -1.13 -0.36; Si(s) 0.90 3.33 0.03"}}, "run_times": ["a search for a fragment's poses with the learned potential PET-MAD (103 atoms): 663 s on 16 vCPUs (AMD EPYC).", "a search for a step's saddles with the learned potential PET-MAD (103 atoms): 1,128 s on 16 vCPUs (AMD EPYC).", "rev-vdW-DF2 search for a saddle and its ends in our DFT code, with the learned potential PET-MAD choosing the steps, 2 runs (103 atoms): 735 to 801 s each on 16 vCPUs (AMD EPYC, Intel Xeon).", "rev-vdW-DF2 relaxation of a slab in our DFT code (90 atoms): 52 s on 16 vCPUs (Intel Xeon).", "rev-vdW-DF2 single point on a slab in our DFT code, with a search for lower electronic states, 3 runs (90 to 103 atoms): 22 to 404 s each on 16 vCPUs (AMD EPYC, Intel Xeon).", "r²SCAN+rVV10 single point on a slab in our DFT code, with a search for lower electronic states, 2 runs (90 to 103 atoms): 124 to 384 s each on 16 vCPUs (AMD EPYC, Intel Xeon).", "optB88-vdW single point on a slab in our DFT code, with a search for lower electronic states, 2 runs (90 to 103 atoms): 68 to 79 s each on 16 vCPUs (AMD EPYC, Intel Xeon).", "RPBE single point on a slab in our DFT code, with a search for lower electronic states, 2 runs (90 to 103 atoms): 38 to 50 s each on 16 vCPUs (AMD EPYC).", "searches for saddles and their ends with a learned potential, and not DFT (103 atoms): 21 s on one shared H100.", "rev-vdW-DF2 force constants of an adsorbate by finite differences in our DFT code, 3 runs (103 atoms): 406 to 518 s each on 16 vCPUs (AMD EPYC)."]}